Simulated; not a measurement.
{"formula": "Ba3ZnIrO6", "space_group": "C2/c", "property": "Mössbauer parameters", "of": {"nucleus": "193Ir"}, "method": {"name": "r²SCAN", "program": "dft", "known_error": "These runs use the DFT code's usual PAW data, as the ground state did."}, "notes": ["The hyperfine field rests on the calculated magnetic order, leaves out its orbital and dipolar parts, which can be as large, and isn't given as a value. It has hardly been tested at this nucleus, and may be several times off.", "Spin–orbit coupling is left out, which can move the gradients at and beside Ir. In our tests it moved some heavy elements' by next to nothing, and Bi's in Bi₂Se₃ by over half.", "The gradients are those of the magnetic state, whose order, uneven filling of the orbitals or slight distortion can give a site a gradient or an asymmetry that the structure's symmetry forbids.", "The gradient at Ir depends on how its open d shell is filled, which spin–orbit coupling, left out here, can change. In our tests on four salts of Fe with nearly degenerate d orbitals, the splittings were mostly 1.6 to 3 times too large.", "Where the asymmetry is near 1, the signs and Vzz's axis say little.", "The remaining notes are on the crystal's structure and ground state.", "The magnetic orders were compared without spin–orbit coupling, which is strong on Ir, and can change which is lowest.", "r²SCAN can choose the wrong magnetic order, or give one to a crystal that really has none."], "caution": "The crystal's structure or ground state is in some doubt; see the notes after the results.", "values": {"sites": {"Ir": {"isomer_shift_mm_per_s": -0.82, "quadrupole_splitting_mm_per_s": 4.18, "Vzz_1e21_V_per_m2": 23.6, "asymmetry": 0.97, "contact_hyperfine_field_T": null}}}, "structure": {"cell": {"a": 9.39, "b": 10.051, "c": 7.258, "beta": 93.29}, "sites": [["Ba", "4e", 0, 0.1159, 0.25], ["Ba", "8f", 0.1812, 0.4338, 0.3951], ["Zn", "4e", 0, 0.7593, 0.25], ["Ir", "4c", 0.25, 0.25, 0], ["O", "8f", 0.0725, 0.3458, 0.0619], ["O", "8f", 0.1213, 0.0985, 0.9094], ["O", "8f", 0.2012, 0.3141, 0.7306]], "relaxed_in": "r²SCAN", "starting_structure": "a guess, made by putting other elements into another crystal's structure, and relaxing or resizing it with learned potentials"}, "ground_state": {"method": "r²SCAN", "program": "dft", "energy_above_hull_meV_per_atom": 0, "magnetic_order": "ferromagnetic", "kind_of_order_is_decided_in_this_method": false}, "notes_on_the_results": {"notes": ["The parameters are for atoms at rest. Velocities are for the γ ray of 73 keV. The splitting has the sign of eQVzz, for the ground level's tabulated quadrupole moment Q of +751 mb (Stone, IAEA, INDC(NDS)-0833, 2021).", "At Ir the asymmetry is so near 1 that the quadrupole splitting and Vzz have no sign.", "At Ir the calculation gives a contact hyperfine field of −35.0 T, counted as positive along the crystal's net spin moment.", "By Löwdin's projections in the DFT code, Ir's d orbitals hold 7.06 electrons, and dxy + dx²−y² − (dxz + dyz)/2 − dz² is +0.35, with z along the axis of Vzz. These counts move charge from anions to cations, so they compare only between sites with like neighbours, and to about 0.03 electron. A positive imbalance makes Vzz more positive, but uneven p orbitals, which aren't counted, often outweigh it.", "The isomer shift is against Ir metal, from the density at the nucleus by a straight line that is fitted to the measured shifts of 7 sites. So few sites make the known error itself unsure, and five of them are complex ions, which we calculated in salts of our own choice.", "The remaining notes are on the crystal's structure and ground state.", "The crystal's relaxation began in space group R-3c with 22 atoms in the primitive cell, and didn't keep that symmetry.", "The magnetic order is undecided, since the lowest states are too close to rank with confidence.", "Without a U, the gap in r²SCAN of a compound with moments on an open d shell can be several times too narrow.", "We don't give the band gap with spin–orbit coupling, which is in doubt."]}, "run_times": {"this_property": ["r²SCAN single point with electric field gradients (22 atoms, 128 k-points, spin-polarised): 5.3 min on 4 vCPUs (Intel Xeon).", "r²SCAN single point (22 atoms, 128 k-points, spin-polarised): 59 s on 16 vCPUs (AMD EPYC).", "Together these used 37 vCPU-minutes."]}}